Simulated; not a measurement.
{"formula": "MgMnB4", "space_group": "Pbam", "property": "Bader charges", "method": {"name": "r²SCAN, with Bader's analysis of the density", "program": "our DFT code", "known_error": "In our tests on over 100 crystals, our DFT code's and VASP's mean charges of an element differed by 0.01 e in the median, and by about 0.3 e at most, in perchlorates, where our DFT code's match a calculation with all the electrons."}, "notes": ["Sites are numbered by element in the order of the structure's list, and are given only where an element's atoms differ by 0.05 e or more.", "A Bader charge is not an oxidation state: in a salt it's usually smaller, and in an alloy it also counts how the atoms share the space.", "Our own script averages the atoms' charges, and gives any maximum of the density on a bond between two like atoms of a non-metal or metalloid to those atoms.", "Electrons between the atoms, as in an electride, count as an atom's unless the density has a maximum there.", "The remaining notes are on the crystal's structure and ground state.", "r²SCAN can give a metal moments that are too large, or that the real one lacks, and can choose the wrong order."], "values": {"mean_charges_e": {"Mg": 1.72, "Mn": 0.72, "B": -0.61}, "charges_of_unlike_sites_e": {"B1": -0.57, "B2": -0.72, "B3": -0.52, "B4": -0.62}, "mean_basin_volumes_Å3": {"Mg": 5.0, "Mn": 9.2, "B": 9.5}}, "structure": {"cell": {"a": 5.82, "b": 11.186, "c": 3.203}, "sites": [["Mg", "4g", 0.1241, 0.1513, 0], ["Mn", "4g", 0.133, 0.4138, 0], ["B", "4h", 0.021, 0.6946, 0.5], ["B", "4h", 0.1156, 0.5493, 0.5], ["B", "4h", 0.1338, 0.9697, 0.5], ["B", "4h", 0.21, 0.8147, 0.5]], "relaxed_in": "r²SCAN", "starting_structure": "a calculated one from the Open Quantum Materials Database"}, "ground_state": {"method": "r²SCAN", "program": "our DFT code", "energy_above_hull_meV_per_atom": 0, "magnetic_order": "antiferromagnetic"}, "run_times": {"this_property": ["Our DFT code, r²SCAN single point with Bader charges (24 atoms, 396 k-points, spin-polarised): 78 s on 16 vCPUs (AMD EPYC)."]}}